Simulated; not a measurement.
{"series": "Permittivity and gap: perovskite SrMO₃ with 2 K for Sr and 1 O vacancy in 8 formula units, in the lowest arrangement found, stress-free", "what_changes": "M", "about": "These values are gathered from the members' own records, and the series may have further members that aren't given here. A pair of members is compared in the methods that have both. The methods disagree on it if two put it in opposite orders, each by more than any stated margin, and it's otherwise too close to tell if one is within that margin. Signs are counted likewise. A percentage is null where the mean size is within the margin. Agreement between methods doesn't show that they're right.", "quantities": [{"quantity": "1000 over the mean static permittivity", "methods_and_checks": ["DFT in VASP at 0 K, in small ordered cells, from structures that the learned potential PET-MAD proposed. Each functional has its own relaxations. A ferroelectric cell's permittivity is that of one frozen domain. So a dopant or strain that makes it more polar can lower it here, and yet raise it at room temperature, by bringing the Curie point nearer. No such permittivity has a check against measurements. Of the checks against measurements that bear on such cells, r²SCAN+rVV10 passed 2 and missed 1, as the members' records say. It missed the check of changes with doping and alloying. A doped cell is one arrangement in one shape of cell, either of which can decide the sign of a change."], "members": [{"member": "Hf", "note": "As the cell repeats, its added K atoms form endless rows of sites under 4 Å apart. By formal charges, its ions' shifts give a polarisation in µC/cm² of 2.3 in r²SCAN+rVV10, 2.7 in PBEsol and 2.8 in the LDA.", "r²SCAN+rVV10": 39.5, "PBEsol": 35.2, "LDA": 37.9}, {"member": "Zr", "note": "As the cell repeats, its added K atoms form endless rows of sites under 4 Å apart. By formal charges, its ions' shifts give a polarisation in µC/cm² of 2.8 in r²SCAN+rVV10, 3.4 in PBEsol and 3.4 in the LDA. Its own record lists a doubt.", "r²SCAN+rVV10": 31.0, "PBEsol": 28.5, "LDA": 32.1}], "agreement": {"margin": 0.5, "all methods": {"on_each_member's_sign": {"agree": 2, "disagree": 0}, "on_each_pair's_order": {"agree": 1, "disagree": 0}}, "PBEsol against r²SCAN+rVV10": {"on_each_member's_sign": {"agree": 2, "disagree": 0}, "on_each_pair's_order": {"agree": 1, "disagree": 0}, "mean_difference": -3.4, "mean_absolute_difference_as_percent_of_the_mean_size": 9.6, "mean_absolute_difference_in_changes_between_members_as_percent_of_their_mean_size": 21.2}, "LDA against r²SCAN+rVV10": {"on_each_member's_sign": {"agree": 2, "disagree": 0}, "on_each_pair's_order": {"agree": 1, "disagree": 0}, "mean_difference": -0.25, "mean_absolute_difference_as_percent_of_the_mean_size": 3.8, "mean_absolute_difference_in_changes_between_members_as_percent_of_their_mean_size": 31.8}}}, {"quantity": "the permittivity between fields of ±1 MV/cm along the most polarisable axis", "methods_and_checks": ["DFT in VASP at 0 K, in small ordered cells, from structures that the learned potential PET-MAD proposed. Each functional has its own relaxations. For such cells it has no check against measurements. A doped cell is one arrangement in one shape of cell, either of which can decide the sign of a change."], "members": [{"member": "Hf", "note": "As the cell repeats, its added K atoms form endless rows of sites under 4 Å apart.", "r²SCAN+rVV10": 26.3, "PBEsol": 29.9, "LDA": 27.6}, {"member": "Zr", "note": "As the cell repeats, its added K atoms form endless rows of sites under 4 Å apart. Its own record lists a doubt.", "r²SCAN+rVV10": 34.0, "PBEsol": 37.4, "LDA": 32.3}], "agreement": {"margin": 1.0, "all methods": {"on_each_member's_sign": {"agree": 2, "disagree": 0}, "on_each_pair's_order": {"agree": 1, "disagree": 0}}, "PBEsol against r²SCAN+rVV10": {"on_each_member's_sign": {"agree": 2, "disagree": 0}, "on_each_pair's_order": {"agree": 1, "disagree": 0}, "mean_difference": 3.5, "mean_absolute_difference_as_percent_of_the_mean_size": 11.6, "mean_absolute_difference_in_changes_between_members_as_percent_of_their_mean_size": 2.6}, "LDA against r²SCAN+rVV10": {"on_each_member's_sign": {"agree": 2, "disagree": 0}, "on_each_pair's_order": {"agree": 1, "disagree": 0}, "mean_difference": -0.2, "mean_absolute_difference_as_percent_of_the_mean_size": 5.0, "mean_absolute_difference_in_changes_between_members_as_percent_of_their_mean_size": 39.0}}}, {"quantity": "the gap, in eV", "methods_and_checks": ["DFT in VASP at 0 K, in small ordered cells, from structures that the learned potential PET-MAD proposed. Each functional has its own relaxations, but for the hybrids and any G₀W₀, which are on the r²SCAN+rVV10 structures. Of the checks against measurements that bear on such cells, HSE06 passed 1 and missed none, as the members' records say. A doped cell is one arrangement in one shape of cell, either of which can decide the sign of a change."], "members": [{"member": "Hf", "note": "As the cell repeats, its added K atoms form endless rows of sites under 4 Å apart.", "r²SCAN+rVV10": 3.15, "PBEsol": 2.77, "LDA": 2.81, "HSE06": 4.2, "dielectric-dependent hybrid": 4.77}, {"member": "Zr", "note": "As the cell repeats, its added K atoms form endless rows of sites under 4 Å apart. Its own record lists a doubt.", "r²SCAN+rVV10": 3.26, "PBEsol": 2.91, "LDA": 2.92, "HSE06": 4.32, "dielectric-dependent hybrid": 4.79}], "agreement": {"margin": 0.02, "all methods": {"on_each_member's_sign": {"agree": 2, "disagree": 0}, "on_each_pair's_order": {"agree": 0, "disagree": 0, "too_close_to_tell": 1}}, "PBEsol against r²SCAN+rVV10": {"on_each_member's_sign": {"agree": 2, "disagree": 0}, "on_each_pair's_order": {"agree": 1, "disagree": 0}, "mean_difference": -0.365, "mean_absolute_difference_as_percent_of_the_mean_size": 11.4, "mean_absolute_difference_in_changes_between_members_as_percent_of_their_mean_size": 27.3}, "LDA against r²SCAN+rVV10": {"on_each_member's_sign": {"agree": 2, "disagree": 0}, "on_each_pair's_order": {"agree": 1, "disagree": 0}, "mean_difference": -0.34, "mean_absolute_difference_as_percent_of_the_mean_size": 10.6, "mean_absolute_difference_in_changes_between_members_as_percent_of_their_mean_size": 0.0}, "HSE06 against r²SCAN+rVV10": {"on_each_member's_sign": {"agree": 2, "disagree": 0}, "on_each_pair's_order": {"agree": 1, "disagree": 0}, "mean_difference": 1.06, "mean_absolute_difference_as_percent_of_the_mean_size": 32.9, "mean_absolute_difference_in_changes_between_members_as_percent_of_their_mean_size": 9.1}, "dielectric-dependent hybrid against r²SCAN+rVV10": {"on_each_member's_sign": {"agree": 2, "disagree": 0}, "on_each_pair's_order": {"agree": 0, "disagree": 0, "too_close_to_tell": 1}, "mean_difference": 1.57, "mean_absolute_difference_as_percent_of_the_mean_size": 49.1, "mean_absolute_difference_in_changes_between_members_as_percent_of_their_mean_size": 81.8}}}]}